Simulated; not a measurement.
{"formula": "PtS2", "space_group": "P-3m1", "property": "relaxed structure and ground state", "method": {"name": "optB86b-vdW", "program": "VASP 6.6.1", "in_general": "The crystal is relaxed with density functional theory in VASP, a plane-wave PAW code, using optB86b-vdW, a nonlocal van der Waals functional, with spin. DFT starts from a learned potential's guess (PET-MAD or PET-OMat) where that lies near the starting structure, and from the starting structure too where the guess goes far. A few collinear magnetic orders are tried wherever a moment survives, and the relaxation keeps the starting symmetry unless such an order lowers it. All this is at 0 K, for perfectly ordered crystals, without zero-point energy, spin–orbit coupling or a Hubbard U. VASP gives the energies, forces and stresses, and our own optimiser moves the atoms and the cell, with the stress corrected for the finite cutoff."}, "structure": {"cell": {"a": 3.584, "c": 4.929}, "sites": [["Pt", "1a", 0, 0, 0], ["S", "2d", "1/3", "2/3", 0.2479]], "relaxed_in": "optB86b-vdW", "starting_structure": "a measured one from the Crystallography Open Database", "before_relaxation": {"space_group": "P-3m1", "cell": {"a": 3.537, "c": 5.019}, "sites": [["Pt", "1a", 0, 0, 0], ["S", "2d", "1/3", "2/3", 0.25]]}}, "values": {"volume_Å3_per_atom": 18.28, "density_g_per_cm3": 7.85, "formation_energy_eV_per_atom": -0.408, "band_gap_eV": 0.3, "least_direct_gap_eV": 0.69, "magnetic_order": "none"}, "measured": ["Measured at an unlisted temperature: a = 3.537 Å and c = 5.019 Å (Zeitschrift für Physikalische Chemie, Abteilung B: Chemie der Elementarprozesse, Aufbau der Materie 2, 349, 1929; COD 1541044). Cells that old were often given in kX units, and so may be 0.2% too short. The relaxed volume is 0.8% larger. In the measured cell, the relaxed fractional coordinates put every atom within 0.02 Å of its measured place."], "notes_on_the_results": {"notes": ["Relaxed PtS₂: space group P-3m1, 3 atoms in the primitive cell, 18.28 Å³ per atom, 7.85 g/cm³", "Neighbours: Pt has 6 S at 2.40 Å [PtS₆ octahedron, angles 84 to 96°]. S has 3 Pt at 2.40 Å. The shortest Pt–Pt distance is 3.58 Å.", "The strongest bonds, judged by their lengths, form layers, and the shortest contact between those is S–S at 3.23 Å.", "Formation energy: −0.408 eV per atom, from fcc Pt (space group Fm-3m) and orthorhombic S₈ (space group Fddd).", "Magnetism: no moments survive from a start with parallel spins.", "Band gap (optB86b-vdW): 0.30 eV, indirect, from Γ to a point near k = (0.01, 0.29, 0.28). The least direct gap is 0.69 eV, at a point near k = (0, 0.26, 0.27). Here k is in the reciprocal axes of the conventional cell."]}, "run_times": {"this_calculation": ["VASP, optB86b-vdW single point, 2 runs (3 atoms): 15 s (100 k-points, spin-polarised, light settings) and 23 s (576 k-points) on 16 vCPUs.", "The learned potential PET-OMat, finite-difference Hessian to precondition DFT's relaxation, 3 runs (3 atoms): 8 to 10 s each on 4 vCPUs (AMD EPYC), summing to 27 s.", "VASP, optB86b-vdW relaxation, 3 runs (3 atoms): from 33 s (240 k-points, 3 steps) to 76 s (100 k-points, 5 steps) on 16 vCPUs (AMD EPYC), summing to 2.6 min.", "VASP, optB86b-vdW single point with band energies (3 atoms, 450 k-points, bands at 312 k-points): 35 s on 16 vCPUs (AMD EPYC).", "Together these used 63 vCPU-minutes."]}}